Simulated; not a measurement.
{"formula": "TiFe6Ge6", "space_group": "P6/mmm", "property": "surface energy and work function", "of": {"face": "(1 0 -1 1)", "termination": "2 Ge, with 3 Fe at 0.31 Å beneath it as cut"}, "method": {"name": "r²SCAN on a slab", "program": "dft"}, "notes": ["The slab is bare and stoichiometric. A learned potential (PET-OMat) chose its cut and starting positions, from which r²SCAN relaxed it.", "The remaining notes are on the crystal's structure and ground state.", "r²SCAN puts the magnetic metals Cr, Fe and Co too low in energy beside many of their compounds, so one that has been made can seem unstable, most of all where that element is among its competing phases.", "r²SCAN can give a metal moments that are too large, or that the real one lacks, and can choose the wrong order."], "caution": "Some of these results are doubtful; see the notes after them.", "values": {"surface_energy_J_per_m2": null, "work_function_eV": null}, "structure": {"cell": {"a": 5.024, "c": 8.077}, "sites": [["Ti", "1a", 0, 0, 0], ["Fe", "6i", 0.5, 0, 0.2494], ["Ge", "2c", "1/3", "2/3", 0], ["Ge", "2d", "1/3", "2/3", 0.5], ["Ge", "2e", 0, 0, 0.3308]], "relaxed_in": "r²SCAN", "starting_structure": "a calculated one from the Materials Project", "slab": {"atoms": 39, "thickness_A": 11.5, "surface_cell": {"a": 5.02, "b": 9.51, "gamma": 74.7}}}, "ground_state": {"method": "r²SCAN", "program": "dft", "energy_above_hull_meV_per_atom": 7, "magnetic_order": "antiferromagnetic"}, "notes_on_the_results": {"notes": ["The slab, or the cell that it's set against, may not have kept the crystal's state of spins and orbitals. So its figures are unreliable, and none is given as a value.", "The cut breaks 21.7 Fe–Ge (2.48 to 2.60 Å), 8.7 Fe–Fe (2.51 Å), 8.7 Ti–Fe (3.22 Å), 4.3 Ti–Ge (2.90 Å) and 2.2 Ge–Ge (2.73 Å) bonds per nm², for the two new faces together."], "on_the_method": {"known_error": "None applies, since it gives no value."}}, "run_times": {"this_property": ["The learned potential PET-OMat, first guess at the structure, which DFT may not use (13 atoms): 7 s on 4 vCPUs (Intel Xeon).", "The learned potential PET-OMat, screening and relaxations of candidate slabs, 3 runs (at most 96 atoms): from 62 s (1 face) to 3.2 min (12 faces) on 16 vCPUs (AMD EPYC), summing to 5.6 min.", "r²SCAN relaxation in a fixed cell, 4 runs (spin-polarised, cell with vacuum): from 37 s (26 atoms, 64 k-points, 4 steps) to 3.9 min (39 atoms, 40 k-points, 6 steps) on 16 vCPUs (AMD EPYC), summing to 11 min.", "r²SCAN single point, 8 runs (spin-polarised): from 22 s (13 atoms, 1,089 k-points) to 3.7 min (39 atoms, 66 k-points, cell with vacuum) on 16 vCPUs (AMD EPYC), summing to 16 min.", "Together these used 8.8 vCPU-hours.", "These runs were for 4 cuts of its faces together."]}}